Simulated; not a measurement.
{"formula": "ScInMo2O8", "space_group": "P-3m1", "property": "infrared spectrum", "method": {"name": "r²SCAN+U (U = 2.7 eV on Mo), from the harmonic vibrations at Γ and the Born charges", "program": "dft", "known_error": "In our tests of r²SCAN on 200 measured infrared and Raman lines of 41 crystals, half of the frequencies were within 1.6% and nine in ten within 7%, soft ones worst, but no intensity was compared with a measurement."}, "notes": ["By symmetry, the optical modes are 4A1g + 5Eg, seen in Raman spectra alone; 5A2u + 6Eu, seen in infrared spectra alone; and A1u + A2g, seen in neither.", "Only a few kinds of bond are examined in naming a mode's motion, so it may also stretch others.", "The lines are at their harmonic, transverse frequencies. Stability away from Γ wasn't calculated. Intensities are areas, averaged over directions and for a mole of the formula as it's written. A relative one has the largest as 100, and is null where symmetry forbids the line. Brackets give the direction of the field that is absorbed. Only the main shares of the kinetic energy are given.", "The remaining notes are on the crystal's structure and ground state.", "In our tests on oxides, the gap in r²SCAN with a U missed measured ones by 0.5 eV on average, and was about as often too wide as too narrow."], "caution": "Some of these results are doubtful; see the notes after them.", "values": {"infrared_active_lines": 11, "strongest_line_cm-1": 784, "its_intensity_km_per_mol": 7552, "total_intensity_km_per_mol": 12605, "highest_polar_longitudinal_frequency_cm-1": 969, "lines": [{"frequency_cm-1": 26, "symmetry": "Eu (⊥ c)", "relative_intensity": 0, "raman_active": false, "kinetic_energy": "In 74%"}, {"frequency_cm-1": 27, "symmetry": "A2u (∥ c)", "relative_intensity": 2, "raman_active": false, "kinetic_energy": "In 73%"}, {"frequency_cm-1": 48, "symmetry": "A2g", "relative_intensity": null, "raman_active": false, "kinetic_energy": "O 100%", "motion": "turns MoO₄ groups"}, {"frequency_cm-1": 51, "symmetry": "Eg", "relative_intensity": null, "raman_active": true, "kinetic_energy": "O 78%, Mo 22%", "motion": "turns MoO₄ groups"}, {"frequency_cm-1": 112, "symmetry": "A1u", "relative_intensity": null, "raman_active": false, "kinetic_energy": "O 100%", "motion": "turns MoO₄ groups"}, {"frequency_cm-1": 118, "symmetry": "Eu (⊥ c)", "relative_intensity": 0, "raman_active": false, "kinetic_energy": "O 96%", "motion": "turns MoO₄ groups"}, {"frequency_cm-1": 147, "symmetry": "Eg", "relative_intensity": null, "raman_active": true, "kinetic_energy": "O 68%, Mo 32%", "motion": "shifts MoO₄ groups"}, {"frequency_cm-1": 151, "symmetry": "A1g", "relative_intensity": null, "raman_active": true, "kinetic_energy": "Mo 75%, O 25%", "motion": "shifts MoO₄ groups"}, {"frequency_cm-1": 251, "symmetry": "Eu (⊥ c)", "relative_intensity": 21, "raman_active": false, "kinetic_energy": "Sc 64%, O 35%"}, {"frequency_cm-1": 272, "symmetry": "A2u (∥ c)", "relative_intensity": 0, "raman_active": false, "kinetic_energy": "O 46%, Mo 27%, Sc 26%", "motion": "bends MoO₄ groups"}, {"frequency_cm-1": 291, "symmetry": "Eu (⊥ c)", "relative_intensity": 5, "raman_active": false, "kinetic_energy": "O 91%", "motion": "bends MoO₄ groups"}, {"frequency_cm-1": 324, "symmetry": "Eg", "relative_intensity": null, "raman_active": true, "kinetic_energy": "O 99%", "motion": "bends MoO₄ groups"}, {"frequency_cm-1": 342, "symmetry": "Eg", "relative_intensity": null, "raman_active": true, "kinetic_energy": "O 74%, Mo 26%", "motion": "bends MoO₄ groups"}, {"frequency_cm-1": 343, "symmetry": "A1g", "relative_intensity": null, "raman_active": true, "kinetic_energy": "O 94%", "motion": "bends MoO₄ groups"}, {"frequency_cm-1": 346, "symmetry": "A2u (∥ c)", "relative_intensity": 12, "raman_active": false, "kinetic_energy": "Sc 63%, O 33%"}, {"frequency_cm-1": 347, "symmetry": "Eu (⊥ c)", "relative_intensity": 2, "raman_active": false, "kinetic_energy": "O 60%, Mo 25%", "motion": "bends MoO₄ groups"}, {"frequency_cm-1": 784, "symmetry": "Eu (⊥ c)", "relative_intensity": 100, "raman_active": false, "kinetic_energy": "O 79%, Mo 21%", "motion": "stretches Mo–O antisymmetrically"}, {"frequency_cm-1": 787, "symmetry": "Eg", "relative_intensity": null, "raman_active": true, "kinetic_energy": "O 81%, Mo 19%", "motion": "stretches Mo–O antisymmetrically"}, {"frequency_cm-1": 872, "symmetry": "A2u (∥ c)", "relative_intensity": 23, "raman_active": false, "kinetic_energy": "O 83%, Mo 17%", "motion": "stretches Mo–O antisymmetrically"}, {"frequency_cm-1": 940, "symmetry": "A1g", "relative_intensity": null, "raman_active": true, "kinetic_energy": "O 81%, Mo 19%", "motion": "stretches Mo–O antisymmetrically"}, {"frequency_cm-1": 968, "symmetry": "A2u (∥ c)", "relative_intensity": 0, "raman_active": false, "kinetic_energy": "O 97%", "motion": "stretches Mo–O symmetrically"}, {"frequency_cm-1": 980, "symmetry": "A1g", "relative_intensity": null, "raman_active": true, "kinetic_energy": "O 100%", "motion": "stretches Mo–O symmetrically"}]}, "structure": {"cell": {"a": 5.82, "c": 7.285}, "sites": [["Sc", "1a", 0, 0, 0], ["In", "1b", 0, 0, 0.5], ["Mo", "2d", "1/3", "2/3", 0.2497], ["O", "2d", "1/3", "2/3", 0.4859], ["O", "6i", 0.1655, 0.8345, 0.1725]], "relaxed_in": "r²SCAN+U (U = 2.7 eV on Mo)", "starting_structure": "a calculated one from the Open Quantum Materials Database"}, "ground_state": {"method": "r²SCAN+U", "program": "dft", "energy_above_hull_meV_per_atom": 150, "magnetic_order": "none"}, "notes_on_the_results": {"notes": ["The Born charges, as means over directions and each element's atoms, are 5.43 for Sc, 1.94 for In, 4.15 for Mo and −1.96 for O. A line's dipole needn't follow from the mean Born charges, since their principal values run from −4.70 to −0.72 for O.", "The polar mode at 27 cm⁻¹ is so soft that a small error in the forces would move it far."]}, "run_times": {"this_property": ["r²SCAN+U DFPT Γ-point phonons, permittivity and Born charges with their ground state (12 atoms, 4×4×4 k-mesh, further k-points of its own for the field's response): 30 s on 16 vCPUs (AMD EPYC)."]}}